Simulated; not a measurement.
{"formula": "Li2MnPtO6", "space_group": "C2", "property": "magnetic ground state among collinear orders", "method": {"name": "r²SCAN", "program": "dft", "known_error": "On oxides and halides that come out as metals without a U in our tests, it told rightly whether a magnet has a net moment or is an antiferromagnet in 25 of 44, and gave moments to 32 of 38 that have no magnetic order. Its competing phases and elements may have used any of our builds. Put on one zero, their energies agreed within 0.13 meV per atom in nine of ten, but about one magnetic run in fifty ended in another state."}, "notes": ["The moments are spins alone, and a site's is that within a sphere whose radius is about 0.4 of its atom's shortest bond.", "A label such as O1 counts that element's sites, in the structure's order.", "The values with spin–orbit coupling rest on a further run, with no atom moved and the spins started along c. All the others leave it out.", "The polarisation is averaged over about 0.1 eV.", "Without a U, r²SCAN can turn an insulating oxide or halide with moments into a metal.", "The magnetic orders were compared without spin–orbit coupling, which is strong on Pt, and can change which is lowest.", "r²SCAN can give a metal moments that are too large, or that the real one lacks, and can choose the wrong order."], "caution": "Some of these results are doubtful; see the notes after them.", "structure": {"cell": {"a": 4.911, "b": 8.944, "c": 4.934, "beta": 105.91}, "sites": [["Li", "2a", 0, 0, 0], ["Li", "2a", 0, 0.3009, 0], ["Mn", "2b", 0, 0.4861, 0.5], ["Pt", "2b", 0, 0.8096, 0.5], ["O", "4c", 0.2021, 0.643, 0.7221], ["O", "4c", 0.2399, 0.345, 0.729], ["O", "4c", 0.2443, 0.4577, 0.273]], "relaxed_in": "r²SCAN", "starting_structure": "a calculated one from the Open Quantum Materials Database"}, "values": {"magnetic_order": "ferrimagnetic", "kind_of_order_is_decided_in_this_method": true, "net_moment_μB_per_formula_unit": 1.0, "magnetisation_T": 0.11, "site_moments_μB": {"Mn": 2.34, "Pt": -0.47, "O1": -0.21, "O2": -0.14, "O3": -0.13}, "spin_polarisation_at_fermi_level_percent": 100, "whole_band_gap_of_the_insulating_spin_eV": 2.33, "with_spin_orbit": {"sizes_of_spin_moments_μB": {"Mn": 2.33, "Pt": 0.43, "O": 0.15}, "net_spin_moment_μB_per_formula_unit": 1.14}, "without_it_on_the_same_k_points": {"sizes_of_spin_moments_μB": {"Mn": 2.34, "Pt": 0.47, "O": 0.16}, "net_spin_moment_μB_per_formula_unit": 1.0}, "list_of_orders": [{"order": "the ground state's order (spins opposed in all of the Mn–Pt pairs at 2.89 Å and none of the Mn–Mn pairs at 4.91 Å)", "energy_meV_per_magnetic_atom": -40}, {"order": "spins opposed in all of the Mn–Pt pairs at 2.89 Å and all of the Mn–Mn pairs at 4.91 Å", "energy_meV_per_magnetic_atom": -27}, {"order": "spins opposed in none of the Mn–Pt pairs at 2.89 Å and all of the Mn–Mn pairs at 4.91 Å", "energy_meV_per_magnetic_atom": -7.7}, {"order": "parallel spins", "energy_meV_per_magnetic_atom": 0}]}, "ground_state": {"method": "r²SCAN", "program": "dft", "energy_above_hull_meV_per_atom": 160}, "notes_on_the_results": {"notes": ["By their coarse meshes of k-points, the list's energies can be several meV off.", "Spins are opposed in all of the Mn–Pt pairs at 2.89 Å and in all at 2.92 Å.", "This is the lowest state found from 18 collinear starts. The list's distances and energies, per Mn or Pt atom, are from rougher runs with fewer k-points, on the structure relaxed from parallel spins. With the two compared states relaxed and with the full k-points, this state lies 70 meV per Mn or Pt atom below parallel spins. The list leaves out further states, from −5.1 up.", "It is a half-metal, with its gap in the minority spin.", "Spin–orbit coupling takes the ground state's density of states at the Fermi level from 0.22 to 0.38 per eV per atom."]}}